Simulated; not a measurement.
{"formula": "CrSBr", "space_group": "Pmmn", "property": "lattice thermal conductivity", "of": {"temperature_K": 600}, "method": {"name": "the phonons' Boltzmann equation with three-phonon, four-phonon and isotope scattering but none by spins, and wave-like tunnelling between branches, on forces from r²SCAN+rVV10", "program": "The DFT code, phono3py 4.13 and FourPhonon 1.3, with our own scripts for the force constants", "known_error": "In our test of r²SCAN+rVV10 near 300 K on 14 crystals of layers or chains, and none of molecules, it was typically a factor of 1.4 from the measured value, and mostly too high. None of those was a metal or a magnet, or held hydrogen."}, "notes": ["The crystal is taken as perfectly ordered, and any mixing of its elements on one kind of site, as in a solid solution, would usually lower the conductivity, and greatly if their masses differ widely.", "The conductivity is a mean over directions, for the perfect lattice as it is at 0 K, whether or not that survives to this temperature.", "The force constants were fitted to the forces in 156 randomly displaced supercells, with Born charges found by perturbation theory with PBEsol+U, on the crystal as relaxed in that, with a U of 2.8 eV on Cr.", "Across weak bonds the value is the least sure: in three layered crystals, other random supercells moved it by 11 to 24%, and the ratio of the best direction to the worst by up to 37%.", "The forces are those of the ferromagnetic state that was calculated, at 0 K. Heat that the spins carry is left out, and so is their scattering of phonons. That scattering would lower the lattice's part, above all where the spins are disordered. In our test at 300 K, MnF₂, MnO and MnTe, and NiO and Fe₂O₃ with a U, came out at 0.7 to 1.4 times their measured conductivities, but Cr₂O₃ at 3.4 times.", "The strongest bonds set the cubic forces' share, which says little of a loosely held atom.", "The carriers' medians are weighted by the heat that each mode carries, and that of the free path needn't be the product of the other two. These medians follow whichever modes still carry the heat, so more scattering can raise them.", "The carriers' speed along a direction is only its part that way, and the figures that name no direction are of the mean.", "Branches are counted from the lowest at each wavevector.", "The phonons' mesh has 2,223 wavevectors, and a listed mode's share of the heat is that of all its equivalent wavevectors together. The modes nearest Γ also stand for the longer waves that the mesh misses, so their shares, and those of the lowest frequencies, depend on the mesh. The four-phonon rates are sampled at random, so the lifetime and share of a mode that is scattered mostly that way can be far off.", "Tunnelling between branches is in the conductivity, and is left out of the shares of the heat and of the medians.", "The grains' walls are taken to scatter every phonon. The values by axis within one grain include tunnelling.", "The heat capacity and the diffusivity too are the vibrations' alone.", "Wavevectors q are in the reciprocal axes of the conventional cell.", "The remaining notes are on the crystal's structure and ground state.", "Without a U, the gap in r²SCAN+rVV10 of a compound with moments on an open d shell can be several times too narrow.", "r²SCAN+rVV10 can choose the wrong magnetic order, or give one to a crystal that really has none."], "caution": "Some of these results are doubtful; see the notes after them.", "structure": {"origin_choice": 2, "cell": {"a": 3.527, "b": 4.744, "c": 7.961}, "sites": [["Cr", "2a", 0.25, 0.25, 0.1268], ["S", "2b", 0.25, 0.75, 0.0757], ["Br", "2b", 0.25, 0.75, 0.6498]], "relaxed_in": "r²SCAN+rVV10", "starting_structure": "a calculated one from the Materials Project"}, "values": {"conductivity_W_per_m_K": 4.7, "conductivity_by_axis_W_per_m_K": {"a": 8.9, "b": 4.7, "c": 0.48}, "isotopically_pure_conductivity_W_per_m_K": 4.7, "conductivity_in_100_nm_grains_W_per_m_K": 3.7, "conductivity_by_axis_within_one_100_nm_grain_W_per_m_K": {"a": 7.0, "b": 3.8, "c": 0.38}, "frequency_below_which_heat_is_carried_in_100_nm_grains_cm-1": {"50%": 98, "90%": 218}, "percent_of_heat_by_the_lowest_three_branches_in_100_nm_grains": 46, "lattice_thermal_diffusivity_mm2_per_s": 2.6, "isochoric_heat_capacity_MJ_per_m3_K": 1.82, "heat_carriers": {"median_free_path_nm": 14, "median_speed_km_per_s": 2.6, "median_lifetime_ps": 5.5, "percent_of_heat_capacity_that_carries_half_the_heat": 4.2}, "heat_carriers_along_the_best_direction": {"median_speed_km_per_s": 2.4, "median_lifetime_ps": 5.9, "percent_of_heat_capacity_that_carries_half_the_heat": 2.3}, "heat_carriers_along_the_worst_direction": {"median_speed_km_per_s": 0.9, "median_lifetime_ps": 7.8, "percent_of_heat_capacity_that_carries_half_the_heat": 0.6}, "frequency_below_which_heat_is_carried_cm-1": {"50%": 85, "90%": 205}, "percent_of_heat_by_frequency_cm-1": {"0 to 25": 9, "25 to 50": 21, "50 to 75": 12, "75 to 100": 17, "100 to 125": 14, "125 to 150": 7, "150 to 175": 4, "175 to 200": 4, "200 to 225": 3, "225 to 250": 3, "over 250": 4}, "percent_of_heat_by_branch": {"1": 11, "2": 16, "3": 27, "4": 12, "5": 7, "6": 5, "7 to 18": 22}, "modes_that_carry_the_most_heat": [{"branch": 2, "at": "q = (1/19, 0, 0)", "equivalent_wavevectors": 2, "frequency_cm-1": 15, "speed_km_per_s": 2.9, "lifetime_ps": 280, "percent_of_heat": 2.8}, {"branch": 2, "at": "q = (0, 1/13, 0)", "equivalent_wavevectors": 2, "frequency_cm-1": 16, "speed_km_per_s": 2.9, "lifetime_ps": 200, "percent_of_heat": 2.2}, {"branch": 3, "at": "q = (1/19, 0, 0)", "equivalent_wavevectors": 2, "frequency_cm-1": 27, "speed_km_per_s": 5.4, "lifetime_ps": 54, "percent_of_heat": 1.9}, {"branch": 3, "at": "q = (1/19, 0, 1/9)", "equivalent_wavevectors": 4, "frequency_cm-1": 30, "speed_km_per_s": 5.0, "lifetime_ps": 23, "percent_of_heat": 1.2}, {"branch": 3, "at": "q = (1/19, 1/13, 0)", "equivalent_wavevectors": 4, "frequency_cm-1": 37, "speed_km_per_s": 4.4, "lifetime_ps": 28, "percent_of_heat": 1.2}, {"branch": 3, "at": "q = (1/19, 1/13, 1/9)", "equivalent_wavevectors": 8, "frequency_cm-1": 38, "speed_km_per_s": 4.3, "lifetime_ps": 15, "percent_of_heat": 1.0}, {"branch": 2, "at": "q = (1/19, 1/13, 1/9)", "equivalent_wavevectors": 8, "frequency_cm-1": 28, "speed_km_per_s": 3.2, "lifetime_ps": 16, "percent_of_heat": 0.6}, {"branch": 3, "at": "q = (2/19, 1/13, 1/9)", "equivalent_wavevectors": 8, "frequency_cm-1": 58, "speed_km_per_s": 4.6, "lifetime_ps": 9.1, "percent_of_heat": 0.6}], "heat_capacity_weighted_anharmonic_linewidth_percent_of_frequency": 1.8, "cubic_forces_at_classical_thermal_displacements_percent_of_harmonic": 22, "four_phonon_percent_of_heat_carrying_phonons_scattering": 18, "tunnelling_percent_of_conductivity": 2}, "ground_state": {"method": "r²SCAN+rVV10", "program": "dft", "energy_above_hull_meV_per_atom": 0, "magnetic_order": "ferromagnetic", "kind_of_order_is_decided_in_this_method": false}, "notes_on_the_results": {"notes": ["The conductivity would be 28% higher without four-phonon scattering, and 8% lower in the relaxation-time approximation.", "Our own correction for the longest sound waves, which phono3py's mesh samples poorly, gives 6% of the conductivity.", "By the fitted force constants, the lowest optical mode at Γ is 71 cm⁻¹, moving the atoms mostly along b, with 97% of its kinetic energy on Br; and the lowest mode of the waves that double the cell, at q = (0, 0, 1/2), is 29 cm⁻¹, moving the atoms mostly along a, with 45% of its kinetic energy on Br, 34% on Cr and 21% on S. Under 40 cm⁻¹ the fit can be off by tens of cm⁻¹, and can hide a weak instability. A mode can be low because its atoms are heavy, so these shares needn't show which atom is held most loosely.", "A separate calculation of its harmonic spectrum, by frozen waves, found no imaginary mode at its own wavevectors.", "The remaining notes are on the crystal's structure and ground state.", "The magnetic order is undecided, since the lowest states are too close to rank with confidence.", "The gap depends on the order: in r²SCAN+rVV10 and on the same k-points, another state, with opposed spins and no net moment, has a gap that is 0.17 eV wider."]}, "run_times": {"this_property": ["Drawing of randomly displaced supercells: 2 s on 4 vCPUs (AMD EPYC).", "r²SCAN+rVV10 single point, 134 runs (spin-polarised): from 6 s (18 atoms, 16 k-points) to 29 s (30 atoms, 3×3×3 k-mesh) on 16 vCPUs (AMD EPYC), summing to 24 min.", "r²SCAN+rVV10 single point, 26 runs (18 atoms, 12 k-points, spin-polarised): 14 to 17 s each on 4 vCPUs (AMD EPYC), summing to 7.0 min.", "PBEsol+U single point, 2 runs (6 atoms, spin-polarised): 8 s (105 k-points) and 17 s (320 k-points) on 4 vCPUs (AMD EPYC).", "PBEsol+U relaxation (6 atoms, 140 k-points, spin-polarised, 7 steps): 23 s on 4 vCPUs (AMD EPYC).", "PBEsol+U relaxation (6 atoms, 288 k-points, spin-polarised, 3 steps): 9 s on 16 vCPUs (AMD EPYC).", "PBEsol+U single point with band energies, 3 runs (6 atoms, 288 k-points, spin-polarised): from 13 s (bands at 7 k-points) to 21 s (bands at 182 k-points) on 4 vCPUs (AMD EPYC), summing to 50 s.", "PBEsol+U DFPT permittivity and Born charges with their ground state (6 atoms, 288 k-points, 760-point k-mesh for the density and further k-points of its own for the field's response, spin-polarised): 61 s on 16 vCPUs (AMD EPYC).", "phono3py and FourPhonon, phonon Boltzmann transport with three-phonon scattering and randomly sampled four-phonon processes, after a fit of force constants to given forces (6 atoms, 2,223 three-phonon q-points): 4.2 min on 16 vCPUs (AMD EPYC).", "Together these used 8.5 vCPU-hours."]}}